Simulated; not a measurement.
{"material": "LuCoGe2", "space_group": "Cmcm (63)", "method": "Plane-wave PAW DFT in our DFT code, on a perfect, fully ordered crystal, which may really be disordered, or stable only at another pressure or temperature. The main method, r²SCAN, relaxed it at 0 K within its space group, and searched its primitive cell for a lower electronic or magnetic state. Its Fermi surface is in r²SCAN, PBEsol, LAK (the meta-GGA of Lebeda, Aschebrock and Kümmel), HSE06 and r²SCAN with spin–orbit coupling, all from that structure and any moments, with no further search. Spin–orbit coupling is left out unless it's named. The interpolated bands were cut into sheets at a row of energies, for a thermal mean at 295 K, and Chambers's formula was summed over the electrons' semiclassical orbits on them, without magnetic breakdown. Except in any section on phonons, the scattering isn't calculated. Every state is assumed to have either the same mean free path λ or the same relaxation time, whose size then cancels from the weak-field Hall coefficient.", "definitions": "The Hall tensor R is that of E = (R B) × J, and is negative for electrons. Its mean is a third of its trace. The Hall density is 1/|eR|, from that mean, and counts the carriers only for a single round pocket. ρλ is the resistivity times an equal path, and its mean is that of the mean conductivity. The Hall mobility is the size of the mean R over the mean resistivity, so in an anisotropic metal it mixes directions. It's left out where the anisotropy is extreme, or puts it above the mobility for every choice of axes. The ballistic conductance is per area of the named plane. x lies along a, y in the plane of a and b, and z at right angles to both.", "tests": "Our tests, as shares of a Hall tensor's largest component (or of 0.5e-10 m³/C, if that is more), for assumed scattering: in the main method, finer meshes and sheets moved about 4,000 metals' tensors at 0 K by a median 0.3%, about one in 100 by over 10%, and the worst by 56%. Our own sum over the triangles stands in for the orbits where the usual sheets failed, where ρλ differs over tenfold between directions, or where the tensors at 0 and 295 K lie very far apart. In PBEsol, VASP with BoltzTraP2 repeated 131 cells of up to 8 atoms within a median 2.5% for equal paths and 5% for equal times, though a tenth were over about 20% off, and the worst 73%. The finer settings moved the mean transverse magnetoresistance at 100 T nm by a median 0.3% of itself and up to 20%, where it's over 0.001%. HSE06's k-mesh is twice as coarse as the others', and neither it nor the phonons' meshes were tested.", "lab_check": "Our Hall coefficients missed their lab check, which was fixed beforehand for equal paths. In 15 nonmagnetic compounds at room temperature, two of them silicides and none an aluminide, the main method's differed from the measured ones by a median 59%, with one sign wrong, and 5 of 14 elements' signs were wrong too. For equal times the compounds' differed by 57%, with no sign wrong. With the phonons' own scattering they differed by 39%, with no sign wrong, in the 14 that gave a value. Most of the measurements are of films or were read off figures, and three doubtful ones were left out. Other studies of three of our worst misses, which we looked for only afterwards, differ from those used by up to tenfold and lie nearer to ours, so these figures may overstate our errors up to twofold.", "doubts": ["Some of these results are doubtful; see the notes after them."], "with_the_phonons'_scattering": "Its phonons weren't calculated, so its stability is unchecked too.", "Hall_coefficient_at_295_K_for_assumed_scattering_1e-10_m3_C": {"r²SCAN": {"equal_mean_free_paths": {"field along a": 2.82, "field along b": 0.22, "field along c": 2.12, "mean": 1.72}, "equal_relaxation_times": {"field along a": 2.79, "field along b": 0.457, "field along c": 1.31, "mean": 1.52}}, "PBEsol": {"equal_mean_free_paths": {"field along a": 2.48, "field along b": -0.145, "field along c": 2.59, "mean": 1.64}, "equal_relaxation_times": {"field along a": 2.42, "field along b": 0.19, "field along c": 1.33, "mean": 1.31}}, "LAK": {"equal_mean_free_paths": {"field along a": 2.75, "field along b": 0.32, "field along c": 1.82, "mean": 1.63}, "equal_relaxation_times": {"field along a": 2.88, "field along b": 0.537, "field along c": 1.12, "mean": 1.51}}, "HSE06": {"equal_mean_free_paths": {"field along a": 2.09, "field along b": 0.54, "field along c": 1.57, "mean": 1.4}, "equal_relaxation_times": {"field along a": 2.46, "field along b": 0.541, "field along c": 0.887, "mean": 1.3}}, "r²SCAN with spin–orbit coupling": {"equal_mean_free_paths": {"field along a": 2.71, "field along b": 0.339, "field along c": 2.04, "mean": 1.69}, "equal_relaxation_times": {"field along a": 2.54, "field along b": 0.452, "field along c": 1.29, "mean": 1.43}}}, "its_mean_for_equal_paths": {"sign": "All 5 methods with a value have it positive, though they share that assumption.", "range_across_methods_1e-10_m3_C": 0.32, "as_percent_of_their_mean_size": 20.0}, "from_that_mean": {"r²SCAN": {"sign": "as of holes", "Hall_density_1e22_per_cm3": 3.63, "Hall_density_per_atom": 0.613, "Hall_mobility_for_each_nm_of_path_cm2_V_s": 1.31}, "PBEsol": {"sign": "as of holes", "Hall_density_1e22_per_cm3": 3.81, "Hall_density_per_atom": 0.643, "Hall_mobility_for_each_nm_of_path_cm2_V_s": 1.29}, "LAK": {"sign": "as of holes", "Hall_density_1e22_per_cm3": 3.83, "Hall_density_per_atom": 0.646, "Hall_mobility_for_each_nm_of_path_cm2_V_s": 1.23}, "HSE06": {"sign": "as of holes", "Hall_density_1e22_per_cm3": 4.45, "Hall_density_per_atom": 0.752, "Hall_mobility_for_each_nm_of_path_cm2_V_s": 1.05}, "r²SCAN with spin–orbit coupling": {"sign": "as of holes", "Hall_density_1e22_per_cm3": 3.68, "Hall_density_per_atom": 0.622, "Hall_mobility_for_each_nm_of_path_cm2_V_s": 1.28}}, "by_band_in_r²SCAN_for_equal_paths": {"about": "The bands near the Fermi level, upwards in energy, but for those with next to no part. Two that a screw axis sticks together on a face of the zone count as one.", "bands": [{"percent_of_the_conductivity": 0.8, "part_of_the_mean_Hall_coefficient_1e-10_m3_C": 0.445}, {"percent_of_the_conductivity": 57.2, "part_of_the_mean_Hall_coefficient_1e-10_m3_C": 2.29}, {"percent_of_the_conductivity": 42.0, "part_of_the_mean_Hall_coefficient_1e-10_m3_C": -1.02}]}, "magnetoresistance": {"about": "The rise of the resistivity in a field, in % and to no finer than 0.001, for equal paths. It depends only on the field times the path. A mean is over fields and currents along x, y and z. These values have no lab check.", "transverse_mean": {"r²SCAN": {"100 T nm": 1.5, "1000 T nm": 38.0}, "PBEsol": {"100 T nm": 1.6, "1000 T nm": 41.0}, "LAK": {"100 T nm": 1.5, "1000 T nm": 38.0}, "HSE06": {"100 T nm": 1.4, "1000 T nm": 37.0}, "r²SCAN with spin–orbit coupling": {"100 T nm": 1.3, "1000 T nm": 38.0}}, "longitudinal_mean": {"r²SCAN": {"100 T nm": 0.76, "1000 T nm": 17.0}, "PBEsol": {"100 T nm": 0.86, "1000 T nm": 18.0}, "LAK": {"100 T nm": 0.75, "1000 T nm": 17.0}, "HSE06": {"100 T nm": 0.67, "1000 T nm": 16.0}, "r²SCAN with spin–orbit coupling": {"100 T nm": 0.62, "1000 T nm": 16.0}}, "in_r²SCAN_at_100_T_nm": {"field along x": {"current along x": 0.44, "current along y": 3.4, "current along z": 0.83}, "field along y": {"current along x": 1.1, "current along y": 1.6, "current along z": 1.1}, "field along z": {"current along x": 0.52, "current along y": 2.3, "current along z": 0.22}}}, "Fermi_surface": {"r²SCAN": {"rho_lambda_1e-16_ohm_m2": {"along a": 11.3, "along b": 37.5, "along c": 8.83, "mean": 13.1}, "mean_speed_1e5_m_s": 6.32, "ballistic_conductance_1e15_S_m2": {"(001)": 0.728, "(100)": 0.611, "(010)": 0.302, "(110)": 0.6, "(101)": 0.685, "(011)": 0.713, "(111)": 0.676}}, "PBEsol": {"rho_lambda_1e-16_ohm_m2": {"along a": 11.0, "along b": 35.4, "along c": 8.61, "mean": 12.7}, "mean_speed_1e5_m_s": 5.98, "ballistic_conductance_1e15_S_m2": {"(001)": 0.746, "(100)": 0.626, "(010)": 0.316, "(110)": 0.616, "(101)": 0.707, "(011)": 0.73, "(111)": 0.698}}, "LAK": {"rho_lambda_1e-16_ohm_m2": {"along a": 11.4, "along b": 39.0, "along c": 8.85, "mean": 13.2}, "mean_speed_1e5_m_s": 6.4, "ballistic_conductance_1e15_S_m2": {"(001)": 0.728, "(100)": 0.608, "(010)": 0.295, "(110)": 0.597, "(101)": 0.68, "(011)": 0.712, "(111)": 0.671}}, "HSE06": {"rho_lambda_1e-16_ohm_m2": {"along a": 11.5, "along b": 39.4, "along c": 8.91, "mean": 13.4}, "mean_speed_1e5_m_s": 7.94, "ballistic_conductance_1e15_S_m2": {"(001)": 0.728, "(100)": 0.603, "(010)": 0.289, "(110)": 0.593, "(101)": 0.67, "(011)": 0.711, "(111)": 0.662}}, "r²SCAN with spin–orbit coupling": {"rho_lambda_1e-16_ohm_m2": {"along a": 11.3, "along b": 38.3, "along c": 8.96, "mean": 13.3}, "mean_speed_1e5_m_s": 6.26, "ballistic_conductance_1e15_S_m2": {"(001)": 0.718, "(100)": 0.607, "(010)": 0.297, "(110)": 0.597, "(101)": 0.678, "(011)": 0.702, "(111)": 0.669}}}, "at_0_K": {"Hall_coefficient_1e-10_m3_C": {"r²SCAN": {"equal_mean_free_paths": {"field along a": 2.77, "field along b": 0.328, "field along c": 2.28, "mean": 1.79}, "equal_relaxation_times": {"field along a": 2.7, "field along b": 0.496, "field along c": 1.26, "mean": 1.49}}}, "largest_change_of_a_component_with_finer_meshes_and_sheets_in_r²SCAN": {"equal_mean_free_paths": {"1e-10_m3_C": 0.051, "percent_of_the_largest_component": 1.9}, "equal_relaxation_times": {"1e-10_m3_C": 0.026, "percent_of_the_largest_component": 1.0}}}, "copper_calculated_likewise": {"Hall_coefficient_at_295_K_1e-10_m3_C": {"with_the_phonons'_scattering": {"r²SCAN": -0.399, "PBEsol": -0.389, "RPBE": -0.477}, "equal_mean_free_paths": {"r²SCAN": -0.357, "PBEsol": -0.358, "LAK": -0.35, "HSE06": -0.375}, "equal_relaxation_times": {"r²SCAN": -0.452, "PBEsol": -0.453, "LAK": -0.444, "HSE06": -0.472}}, "transverse_magnetoresistance_at_100_T_nm_percent": {"r²SCAN": 0.027, "PBEsol": 0.027, "LAK": 0.027, "HSE06": 0.028}}, "structure_in_r²SCAN": {"conventional_cell": {"lengths_A": [4.0343, 16.5103, 4.0569], "angles_deg": [90.0, 90.0, 90.0]}, "primitive_vectors_A": [[2.0171, -8.2552, 0.0], [2.0171, 8.2552, 0.0], [0.0, 0.0, 4.0569]], "fractional_sites": [["Lu", 0.8888, 0.1112, 0.25], ["Lu", 0.1112, 0.8888, 0.75], ["Co", 0.6787, 0.3213, 0.25], ["Co", 0.3213, 0.6787, 0.75], ["Ge", 0.5442, 0.4558, 0.25], ["Ge", 0.4558, 0.5442, 0.75], ["Ge", 0.2507, 0.7493, 0.25], ["Ge", 0.7493, 0.2507, 0.75]]}, "notes_on_the_results": {"doubts": ["In HSE06 the program warned of a possible lower state, with a gap or unpaired spins, though true metals can get that warning too. None was searched for.", "In r²SCAN its ρλ differs 4.2-fold between directions, so a polycrystal's Hall coefficient can lie far from this mean."]}, "run_times": ["r²SCAN relaxation of the crystal, with a search for lower electronic states, in our DFT code (8 atoms): 785 s on 32 vCPUs (Intel Xeon).", "r²SCAN Fermi sheets at 295 K, with their orbits in a magnetic field, in our DFT code (8 atoms): 362 s on 16 vCPUs (Intel Xeon).", "r²SCAN Fermi sheets at 0 K, with their orbits in a magnetic field, in our DFT code, 2 runs (8 atoms): 53 to 192 s each on 16 vCPUs (AMD EPYC, Intel Xeon).", "PBEsol Fermi sheets at 295 K, with their orbits in a magnetic field, in our DFT code (8 atoms): 331 s on 16 vCPUs (Intel Xeon).", "LAK Fermi sheets at 295 K, with their orbits in a magnetic field, in our DFT code (8 atoms): 294 s on 16 vCPUs (Intel Xeon).", "HSE06 Fermi sheets at 295 K, with their orbits in a magnetic field, in our DFT code (8 atoms): 406 s on 16 vCPUs (Intel Xeon).", "r²SCAN with spin–orbit coupling Fermi sheets at 295 K, with their orbits in a magnetic field, in our DFT code (8 atoms): 910 s on 16 vCPUs (Intel Xeon)."]}